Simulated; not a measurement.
{"formula": "Ba2Ag2Se3", "space_group": "C2/m", "property": "electronic permittivity and Born charges", "method": {"name": "HSE06 perturbation theory, with the ions held, on the structure from r²SCAN+rVV10", "program": "dft", "known_error": "In our tests of HSE06 on 19 crystals without moments, the electronic permittivity was typically 2% from the measured one, and at worst 35% too low."}, "notes": ["The indices and the reflectance, at normal incidence, hold well below the gap and above the vibrations, and the polarisability is by Clausius and Mossotti's relation. A single permittivity is a mean over directions, and the single index and the reflectance follow from the mean electronic permittivity. The principal indices are listed lowest first, and the birefringence is their spread.", "Tensors have x along a and y in the plane of a and b, and a Born tensor is that of the atom at its site's listed position, with a row for each direction of the field. An element's sites are numbered in the structure's order.", "The structure's stability wasn't tested in HSE06.", "The remaining notes are on the crystal's structure and ground state.", "r²SCAN+rVV10 puts Cu's and Ag's filled d levels too high, so such a compound's gap is typically 0.6 to 1.1 eV too narrow, and can close."], "caution": "Some of these results are doubtful; see the notes after them.", "structure": {"cell": {"a": 16.231, "b": 4.383, "c": 12.949, "beta": 121.57}, "sites": [["Ag", "4i", 0.0391, 0, 0.3316], ["Ag", "4i", 0.4132, 0, 0.3312], ["Ba", "4i", 0.2637, 0, 0.6593], ["Ba", "4i", 0.4007, 0, 0.0452], ["Se", "4i", 0.0861, 0, 0.1593], ["Se", "4i", 0.1644, 0, 0.8208], ["Se", "4i", 0.387, 0, 0.5233]], "relaxed_in": "r²SCAN+rVV10", "starting_structure": "a calculated one from the Alexandria database"}, "values": {"electronic_permittivity": 6.17, "refractive_index": 2.48, "principal_refractive_indices": [2.44, 2.487, 2.523], "birefringence": 0.083, "reflectance_below_the_gap": 0.181, "electronic_polarisability_Å3_per_formula_unit": 29.6, "electronic_permittivity_tensor": [[5.97, 0, 0.08], [0, 6.18, 0], [0.08, 0, 6.35]], "born_charges_e": [{"site": "Ag1", "mean": 1.0, "tensor": [[0.93, 0, -0.07], [0, 1.11, 0], [-0.11, 0, 0.96]]}, {"site": "Ag2", "mean": 1.1, "tensor": [[0.84, 0, 0.05], [0, 1.24, 0], [0, 0, 1.2]]}, {"site": "Ba1", "mean": 2.65, "tensor": [[3.04, 0, 0.22], [0, 2.54, 0], [0.35, 0, 2.35]]}, {"site": "Ba2", "mean": 2.82, "tensor": [[2.65, 0, -0.05], [0, 2.72, 0], [-0.18, 0, 3.1]]}, {"site": "Se1", "mean": -2.62, "tensor": [[-2.48, 0, 0.02], [0, -2.72, 0], [0.02, 0, -2.68]]}, {"site": "Se2", "mean": -2.59, "tensor": [[-2.7, 0, -0.07], [0, -2.54, 0], [0.04, 0, -2.53]]}, {"site": "Se3", "mean": -2.35, "tensor": [[-2.29, 0, -0.11], [0, -2.36, 0], [-0.12, 0, -2.41]]}]}, "ground_state": {"method": "r²SCAN+rVV10", "program": "dft", "energy_above_hull_meV_per_atom": 24, "magnetic_order": "none"}, "notes_on_the_results": {"notes": ["Those differ slightly, which adds to the error of any difference between the runs, and can by itself fail a check.", "The field's k-mesh was a little too coarse. So HSE06's response is corrected by two thirds of the change that r²SCAN shows from that mesh to a converged one, since HSE06's electronic permittivity changed by about that share in our tests. Uncorrected, the mean electronic permittivity is 6.06."]}, "run_times": {"this_property": ["HSE06 single point (14 atoms, 24 k-points): 26 s on 16 vCPUs (AMD EPYC).", "HSE06 DFPT permittivity and Born charges with their ground state (14 atoms, 24 k-points): 26 min on 32 vCPUs (AMD EPYC).", "r²SCAN DFPT permittivity and Born charges with their ground state (14 atoms, 24 k-points): 2.1 min on 16 vCPUs (AMD EPYC).", "r²SCAN DFPT permittivity and Born charges with their ground state (14 atoms, 48 k-points, 162-point k-mesh for the density and further k-points of its own for the field's response): 2.8 min on 16 vCPUs (AMD EPYC).", "Together these used 15 vCPU-hours."]}}